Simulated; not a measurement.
{"formula": "CsH2PO4", "space_group": "P2_1/m", "property": "relaxed structure and ground state", "method": {"name": "r²SCAN", "program": "dft", "in_general": "The crystal is relaxed with density functional theory in a plane-wave PAW code, using r²SCAN, a meta-GGA functional, with spin. DFT starts from a learned potential's guess (PET-MAD or PET-OMat) where that lies near the starting structure, and from the starting structure too where the guess goes far. A few collinear magnetic orders are tried wherever a moment survives, and the relaxation keeps the starting symmetry unless such an order lowers it. All this is at 0 K, for perfectly ordered crystals, without zero-point energy, spin–orbit coupling, a Hubbard U or long-range dispersion forces.", "caveats": ["In the real crystal, the H of each of the shortest hydrogen bonds lies in one of two places at random. Here it lies midway between them."]}, "structure": {"cell": {"a": 4.916, "b": 6.296, "c": 7.907, "beta": 108.39}, "sites": [["Cs", "2e", 0.4717, 0.25, 0.7341], ["H", "2a", 0, 0, 0], ["H", "2e", 0.676, 0.25, 0.3502], ["P", "2e", 0.028, 0.25, 0.2325], ["O", "2e", 0.3477, 0.25, 0.3191], ["O", "2e", 0.8908, 0.25, 0.3885], ["O", "4f", 0.0851, 0.5486, 0.8792]], "relaxed_in": "r²SCAN", "starting_structure": "a calculated one from the Materials Project", "before_relaxation": {"space_group": "P2_1/m", "cell": {"a": 4.949, "b": 6.589, "c": 8.039, "beta": 107.82}, "sites": [["Cs", "2e", 0.4494, 0.25, 0.7318], ["H", "2a", 0, 0, 0], ["H", "2e", 0.6723, 0.25, 0.345], ["P", "2e", 0.0316, 0.25, 0.2298], ["O", "2e", 0.3501, 0.25, 0.318], ["O", "2e", 0.8885, 0.25, 0.3828], ["O", "4f", 0.0796, 0.5555, 0.8802]]}}, "values": {"volume_Å3_per_atom": 14.51, "density_g_per_cm3": 3.29, "formation_energy_eV_per_atom": -1.958, "cohesive_energy_eV_per_atom": 4.47, "band_gap_eV": 5.98, "least_direct_gap_eV": 6.09, "magnetic_order": "none"}, "measured": ["Measured at an unlisted temperature, in space group P2_1: a = 4.883 Å, b = 6.372 Å, c = 7.906 Å and β = 107.73° (Itoh et al., Journal of the Physical Society of Japan 52, 2626, 1983; COD 1535907). That crystal had deuterium in place of hydrogen. The relaxed volume is 0.9% smaller. The relaxed crystal is more symmetric than the measured one: its cell's shape differs by strains of up to 1.1%, and its atoms are displaced by up to 0.21 Å."], "notes_on_the_results": {"notes": ["Relaxed CsH₂PO₄: space group P2_1/m, 16 atoms in the primitive cell, 14.51 Å³ per atom, 3.29 g/cm³", "Neighbours: Cs has 13 O at 3.14 to 3.91 Å. H1 has 2 O at 1.20 Å (180° apart). H2 has 1 O at 1.00 Å, and faces 1 O at 1.55 Å (O–H···O 172°). P has 4 O (1 at 1.50, 2 at 1.55 and 1 at 1.58 Å). O1 has 1 P at 1.50 Å and 3 Cs (1 at 3.14 and 2 at 3.33 Å). O2 has 1 H at 1.00 Å, 1 P at 1.58 Å and 4 Cs (1 at 3.27, 2 at 3.60 and 1 at 3.91 Å). O3 has 1 H at 1.20 Å, 1 P at 1.55 Å and 3 Cs (1 at 3.14, 1 at 3.39 and 1 at 3.43 Å). The shortest Cs–P distance is 3.88 Å.", "Formation energy: −1.958 eV per atom, from bcc Cs (space group Im-3m), H₂ molecules, black P (space group Cmce; measured enthalpies start from red P or else from white P, which lies higher) and O₂ molecules.", "Magnetism: no moments survive from a start with parallel spins.", "Band gap (r²SCAN): 5.98 eV, indirect, from the zone-boundary point k = (0.5, 0, 0) to Γ. The least direct gap is 6.09 eV, at Γ. Here k is in the reciprocal axes of the conventional cell."]}, "run_times": {"this_calculation": ["The learned potential PET-MAD, first guess at the structure, which DFT may not use (16 atoms): 13 s on 4 vCPUs (Intel Xeon).", "r²SCAN single point (16 atoms, 40 k-points, spin-polarised): 8 s on 4 vCPUs (AMD EPYC).", "r²SCAN single point (16 atoms, 162 k-points): 5 s on 16 vCPUs (AMD EPYC).", "r²SCAN relaxation (16 atoms, 40 k-points, 7 steps): 14 s on 16 vCPUs (AMD EPYC).", "r²SCAN single point with band energies (16 atoms, 54 k-points, bands at 104 k-points): 6 s on 16 vCPUs (AMD EPYC).", "r²SCAN single point with band energies (16 atoms, 54 k-points, bands at 26 k-points): 6 s on 4 vCPUs (AMD EPYC).", "Together these used 8.5 vCPU-minutes."]}}